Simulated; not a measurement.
{"formula": "ScHf4Co5", "space_group": "P4/mmm", "property": "magnetic moments under pressure", "method": {"name": "r²SCAN, from cells of slightly less and more volume with the shape and atoms relaxed, at 0 K", "program": "dft", "known_error": "In our tests of r²SCAN on three strongly magnetic metals, the net moment's fall with pressure was within 12% of the measured one in two of them, but three times too small in YFe₂, and in 29 crystals whose d ln m/d ln V was 1 or more, another meta-GGA found no magnetic order in half, and typically differed by a factor of two in the rest."}, "notes": ["The values leave out spin–orbit coupling.", "The remaining notes are on the crystal's structure and ground state.", "r²SCAN puts the magnetic metals Cr, Fe and Co too low in energy beside many of their compounds, so one that has been made can seem unstable, most of all where that element is among its competing phases.", "r²SCAN can give a metal moments that are too large, or that the real one lacks, and can choose the wrong order."], "values": {"log_moment_slope_with_log_volume": 1.49, "hydrostatic_bulk_modulus_GPa": 141}, "structure": {"cell": {"a": 3.167, "c": 15.832}, "sites": [["Sc", "1a", 0, 0, 0], ["Hf", "2g", 0, 0, 0.1988], ["Hf", "2g", 0, 0, 0.3997], ["Co", "1d", 0.5, 0.5, 0.5], ["Co", "2h", 0.5, 0.5, 0.105], ["Co", "2h", 0.5, 0.5, 0.3011]], "relaxed_in": "r²SCAN", "starting_structure": "a calculated one from the Alexandria database"}, "ground_state": {"method": "r²SCAN", "program": "dft", "energy_above_hull_meV_per_atom": 3, "magnetic_order": "ferromagnetic"}, "notes_on_the_results": {"notes": ["With 2% less and more volume (steps of 0.02 in ln V), and the shape and atoms relaxed, in the same magnetic order, the pressure changes by +2.93 and −2.71 GPa, which is a bulk modulus of 141 GPa. Each 1% of volume changes a by 0.33% and c by 0.34%.", "The integral of the spin density's size, which is 0.97 μB per atom, changes by −3.00% when squeezed and by +2.95% when stretched, so d ln m/d ln V is 1.49. The net moment changes by +0.007 and −0.006 μB per formula unit."]}, "run_times": {"this_property": ["r²SCAN relaxation in a fixed cell, 5 runs (10 atoms, 576 k-points, spin-polarised): from 26 s (1 step) to 67 s (4 steps) on 16 vCPUs (Intel Xeon), summing to 4.2 min."]}}